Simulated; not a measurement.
{"formula": "Cu2Ga2Te3S", "space_group": "C2", "property": "Seebeck coefficient against doping and temperature", "of": {"carriers": "holes"}, "method": {"name": "Boltzmann equation at a constant relaxation time, on r²SCAN's bands with spin–orbit coupling and without rVV10", "program": "The DFT code and BoltzTraP2 26.3.1", "known_error": "In our tests on 18 doped crystals with gaps under 1 eV in r²SCAN, it missed 76 measured coefficients by 24 μV/K in the median, and nine in ten by under 100."}, "notes": ["BoltzTraP2 interpolated the bands from 413 k-points that symmetry leaves distinct, and misses further points near the edges by about 1 meV.", "Each mass is that of one parabolic band with as many holes and the same conductivity or Seebeck coefficient. Those are of the holes alone, and count the undoped crystal's own among them.", "The values without an axis are for grains of all orientations side by side. In so low a symmetry the axes are the conductivity's principal ones, which are found anew at each doping and temperature.", "While one sign of carrier conducts, the coefficient depends on how the relaxation time changes with energy, and not on its length. The second set of values has scattering in proportion to the density of states, which in doped crystals missed measurements by more, nearly always falling short, and sometimes had the wrong sign.", "Doping only moves the Fermi level in the static crystal's bands, which is crude at 10²¹ per cm³. Phonon drag and polarons are left out, and whether the crystal can be so doped or so heated isn't calculated.", "The remaining notes are on the crystal's structure and ground state.", "r²SCAN+rVV10 puts Cu's and Ag's filled d levels too high, so such a compound's gap is typically 0.6 to 1.1 eV too narrow, and can close."], "caution": "Some of these results are doubtful; see the notes after them.", "values": {"net_doping_per_cm3": [1e+18, 1e+19, 1e+20, 1e+21], "seebeck_coefficient_microvolt_per_K": {"300 K": [428, 246, 111, 45], "600 K": [564, 370, 197, 89], "900 K": [339, 445, 264, 126]}, "seebeck_coefficient_with_scattering_by_density_of_states_microvolt_per_K": {"300 K": [322, 146, 52, 8], "600 K": [448, 262, 106, 19], "900 K": [-194, 308, 157, 37]}, "seebeck_coefficient_by_axis_microvolt_per_K": {"best conducting": {"300 K": [407, 225, 101, 41], "600 K": [544, 351, 183, 84], "900 K": [415, 430, 250, 121]}, "second": {"300 K": [444, 259, 110, 46], "600 K": [568, 374, 196, 91], "900 K": [332, 447, 266, 128]}, "third": {"300 K": [460, 278, 128, 47], "600 K": [592, 398, 216, 92], "900 K": [257, 464, 281, 128]}}, "conductivity_over_relaxation_time_1e18_per_ohm_m_s": {"300 K": [0.055, 0.53, 4.6, 34], "600 K": [0.046, 0.45, 4.2, 33], "900 K": [0.058, 0.4, 3.8, 32]}, "conductivity_over_relaxation_time_by_axis_1e18_per_ohm_m_s": {"best conducting": {"300 K": [0.085, 0.78, 5.7, 37], "600 K": [0.059, 0.58, 5.1, 35], "900 K": [0.063, 0.47, 4.4, 33]}, "second": {"300 K": [0.048, 0.48, 4.5, 34], "600 K": [0.043, 0.43, 4.1, 33], "900 K": [0.056, 0.38, 3.7, 31]}, "third": {"300 K": [0.032, 0.32, 3.6, 33], "600 K": [0.034, 0.35, 3.5, 32], "900 K": [0.054, 0.34, 3.4, 31]}}, "undoped_seebeck_coefficient_microvolt_per_K": {"600 K": -372, "900 K": -239}, "undoped_seebeck_coefficient_with_scattering_by_density_of_states_microvolt_per_K": {"600 K": -600, "900 K": -394}, "undoped_seebeck_coefficient_by_axis_microvolt_per_K": {"best conducting": {"600 K": -506, "900 K": -331}, "second": {"600 K": -383, "900 K": -250}, "third": {"600 K": -199, "900 K": -107}}, "undoped_conductivity_over_relaxation_time_1e18_per_ohm_m_s": {"600 K": 0.0023, "900 K": 0.053}, "undoped_conductivity_over_relaxation_time_by_axis_1e18_per_ohm_m_s": {"best conducting": {"600 K": 0.0025, "900 K": 0.06}, "second": {"600 K": 0.0022, "900 K": 0.052}, "third": {"600 K": 0.0021, "900 K": 0.047}}, "undoped_carriers_of_each_sign_per_cm3": {"600 K": 1.2e+16, "900 K": 3.7e+17}, "fermi_level_below_the_valence_band_top_eV": {"300 K": [-0.06, 0.01, 0.11, 0.33], "600 K": [-0.19, -0.07, 0.07, 0.31], "900 K": [-0.35, -0.17, 0.02, 0.28]}, "conductivity_mass_in_electron_masses": {"300 K": [0.51, 0.54, 0.62, 0.82], "600 K": [0.62, 0.62, 0.67, 0.84], "900 K": [0.7, 0.71, 0.74, 0.89]}, "seebeck_mass_in_electron_masses": {"300 K": [0.6, 0.66, 0.88, 1.5], "600 K": [0.87, 0.89, 1.0, 1.6], "900 K": [1.1, 1.1, 1.2, 1.6]}, "highest_power_factor_over_relaxation_time_1e10_W_per_m_K2_s": {"300 K": 6.9, "600 K": 26, "900 K": 50}, "doping_at_that_power_factor_per_cm3": {"300 K": 1e+21, "600 K": 1e+21, "900 K": 1e+21}, "seebeck_coefficient_at_that_power_factor_microvolt_per_K": {"300 K": 45, "600 K": 89, "900 K": 126}, "with_a_coefficient_of_at_least_100_microvolt_per_K": {"highest_power_factor_over_relaxation_time_1e10_W_per_m_K2_s": {"300 K": 5.7, "600 K": 24}, "doping_at_that_power_factor_per_cm3": {"300 K": 1e+20, "600 K": 7e+20}, "seebeck_coefficient_at_that_power_factor_microvolt_per_K": {"300 K": 100, "600 K": 101}}, "gap_of_these_bands_eV": 0.74}, "structure": {"cell": {"a": 12.885, "b": 5.837, "c": 5.816, "beta": 116.17}, "sites": [["Cu", "4c", 0.113, 0, 0.8357], ["Ga", "4c", 0.1194, 0.4545, 0.3866], ["Te", "2a", 0, 0.7312, 0], ["Te", "4c", 0.2495, 0.7221, 0.7656], ["S", "2b", 0, 0.2252, 0.5]], "relaxed_in": "r²SCAN+rVV10", "starting_structure": "a calculated one, made by putting other elements into a structure from the Materials Project or the Crystallography Open Database and relaxing it with the learned potential PET-OMat"}, "ground_state": {"method": "r²SCAN+rVV10", "program": "dft", "energy_above_hull_meV_per_atom": 29, "magnetic_order": "none"}, "notes_on_the_results": {"notes": ["The undoped crystal's own electrons and holes change the coefficient by 10 μV/K or more up to 10¹⁸ per cm³ at 900 K, and the second set's often at heavier doping and lower temperature too. Those values hang on the gap, and on giving electrons and holes the same relaxation time. r²SCAN usually makes a gap too narrow. HSE06 gives these bands a gap of 1.36 eV.", "The bands have a gap of 0.74 eV, against a gap of 0.83 eV without spin–orbit coupling.", "Within 0.3 eV of their top, the valence bands have maxima at Γ (one valley).", "The undoped values hang on the gap, and the coefficient above all on the assumption that electrons and holes have the same relaxation time. At 600 K they hold only for a perfect crystal, since a real one's defects can outnumber so few carriers. At 300 K the gap is too wide for the sums to give them.", "The highest power factor is sought among the dopings of 10¹⁷ to 10²¹ per cm³ that give the coefficient the carriers' own sign, and leave the Fermi level within 0.5 eV of the gap. At 300, 600 and 900 K it is still rising at one of those limits. At 300 and 600 K its coefficient is under 100 μV/K in size, so the carriers' own conduction of heat would leave a poor thermoelectric."]}, "run_times": {"this_property": ["r²SCAN single point, 2 runs (8 atoms): 10 s (48 k-points) and 20 s (200 k-points) on 4 vCPUs (AMD EPYC).", "r²SCAN single point with band energies (8 atoms, 135 k-points, bands at 179 k-points): 17 s on 16 vCPUs (AMD EPYC).", "r²SCAN single point with band energies (8 atoms, 135 k-points, bands at 5 k-points): 18 s on 4 vCPUs (AMD EPYC).", "r²SCAN+SOC single point with band energies, 4 runs (8 atoms, 96 k-points): from 27 s (bands at 40 k-points) to 73 s (bands at 191 k-points) on 16 vCPUs (AMD EPYC), summing to 3.3 min.", "BoltzTraP2, band interpolation and Boltzmann transport (8 atoms, 16 bands, 413 irreducible k-points): 24 s on 4 vCPUs (AMD EPYC).", "BoltzTraP2, band interpolation and search for valleys (8 atoms, 16 bands, 413 irreducible k-points): 16 s on 4 vCPUs (AMD EPYC).", "Together these used 63 vCPU-minutes."]}}